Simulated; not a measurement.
{"material": "amorphous Y₂O₃ on InAs", "family": "amorphous insulators on silicon, germanium and other cubic channels", "design": {"channel": "InAs", "host": "Y", "guest": "Y", "share": 0.3, "nitrogen": 0}, "what": "one periodic stack of amorphous Y₂O₃ and InAs(001), with two interfaces", "formula": "In48Y58As40O99", "method": "A stack is periodic, with two abrupt interfaces on InAs(001), and has no native oxide, interlayer, hydrogen or fixed charge. Both of the channel's faces end in In. The insulator has just enough extra anions to take the electrons of the faces' cut bonds. The insulator was melted and quenched between the faces by the learned potential PET-MAD, with every mass set to 25 u, under restraints that keep the channel whole, its back bonds free of anions, the anions apart and the film unpolarised. Then r²SCAN relaxed it for up to about eight steps at one k-point, with the channel's inner planes held, and lined up the two sides by the potentials at their atoms. The insulator's edges are medians over 6 cells of the glass alone, which PET-MAD quenched and r²SCAN relaxed. They are from PBE0 with 1/ε∞ of exact exchange, in one snapshot of PET-MAD's zero-point and 300 K vibrations. The channel's edges are HSE06's at r²SCAN's lattice, with the valence edge raised as spin–orbit coupling raises r²SCAN's. The code is our DFT code, but for the channel's lattice and spin–orbit shift and the glass's ε∞, which are VASP's.", "check_against_measurements": {"summary": "This method failed its check, against internal photoemission from one group on 12 channels and photoemission from seven groups on silicon. Between channels, a change in the insulator's conduction edge over the channel's valence edge was 0.68 eV off (root mean square), where 0.5 was allowed and predicting no change gives 0.70. A change of insulator was 0.69 eV off for electrons, against 0.64, and 0.87 for holes, against 0.92. Without silica, both were about twice as far off as predicting no change. Against internal photoemission, the conduction edges of insulators other than silica lay 0.5 eV too low on silicon, on average, and 0.5 eV too high on germanium. Barriers for holes were 0.7 eV too high on average, and Al₂O₃'s and HfO₂'s on silicon 0.9 to 2.3 eV too high. Nine of the alloy channels weren't compared, SiGe among them. The channel's gap, which the barrier for electrons subtracts, is unchecked, as are the density, the permittivity and the bonds.", "properties": {}}, "caveats": ["The potential feels no long-range field, and it sets where the ions near the interface end up, and so the interface's dipole. Melting eight pairs again in r²SCAN moved their mean barriers by up to 0.7 eV, and the standard errors leave that out.", "A stack has a gap if r²SCAN gives it over 0.3 eV at its one k-point. The others are averaged in, and the mean is unsound if they are the majority.", "By our own rule, a cell is partly crystallised if its cations' strongest Bragg peak is over half a perfect crystal's. Glassy ones have 0.15 to 0.4 of it, and some lie between.", "The hybrid's gaps of these glasses can miss those of real films by about 2 eV either way. Silica's is 9.9 eV against a measured 8.9 (Afanas'ev and Stesmans, 2000)."], "this_stack": {"electron_barrier_ev": 2.664, "hole_barrier_ev": 2.562, "r2scan_gap_at_one_k_point_ev": 1.301}, "mean_of_all_stacks": {"electron_barrier_ev": 2.838, "hole_barrier_ev": 2.389, "percent_with_a_gap": 100.0}, "partly_crystallised": false, "strongest_bragg_peak_of_the_cations": 0.377, "mean_atom_of_the_channel_faces": {"bonds_to_insulator_anions": 2.438, "bonds_to_insulator_cations": 0.125, "bonds_along_the_face": 0.0, "share_with_under_four_bonds": 0.0}, "largest_force_left_ev_angstrom": 0.113, "quench_ps": 13.8, "structure_from_learned_potential": {"lattice_angstrom": [[12.219, 0.0, 0.0], [0.0, 12.219, 0.0], [0.0, 0.0, 33.043]], "sites_fractional": [["In", 0.9853, 0.9878, 0.4583], ["In", 0.2627, 0.2633, 0.4597], ["In", 0.9912, 0.4985, 0.468], ["In", 0.2364, 0.7395, 0.4774], ["In", 0.5213, 0.0359, 0.4687], ["In", 0.7781, 0.2752, 0.4765], ["In", 0.4858, 0.5005, 0.4532], ["In", 0.754, 0.783, 0.4579], ["As", 0.1251, 0.3839, 0.4171], ["As", 0.3775, 0.1234, 0.4175], ["As", 0.1317, 0.8689, 0.4198], ["As", 0.3644, 0.6429, 0.4175], ["As", 0.6344, 0.3705, 0.4197], ["As", 0.8698, 0.1337, 0.4185], ["As", 0.622, 0.9001, 0.4154], ["As", 0.8737, 0.631, 0.4189], ["In", 0.0027, 0.2529, 0.3715], ["In", 0.2502, 0.9989, 0.3706], ["In", 0.002, 0.7498, 0.3704], ["In", 0.2511, 0.503, 0.37], ["In", 0.5044, 0.251, 0.3709], ["In", 0.7568, 0.0094, 0.3685], ["In", 0.5029, 0.7572, 0.3707], ["In", 0.7509, 0.5006, 0.371], ["As", 0.125, 0.125, 0.3236], ["As", 0.375, 0.375, 0.3236], ["As", 0.125, 0.625, 0.3236], ["As", 0.375, 0.875, 0.3236], ["As", 0.625, 0.125, 0.3236], ["As", 0.875, 0.375, 0.3236], ["As", 0.625, 0.625, 0.3236], ["As", 0.875, 0.875, 0.3236], ["In", 0.0, 0.0, 0.2773], ["In", 0.25, 0.25, 0.2773], ["In", 0.0, 0.5, 0.2773], ["In", 0.25, 0.75, 0.2773], ["In", 0.5, 0.0, 0.2773], ["In", 0.75, 0.25, 0.2773], ["In", 0.5, 0.5, 0.2773], ["In", 0.75, 0.75, 0.2773], ["As", 0.125, 0.375, 0.2311], ["As", 0.375, 0.125, 0.2311], ["As", 0.125, 0.875, 0.2311], ["As", 0.375, 0.625, 0.2311], ["As", 0.625, 0.375, 0.2311], ["As", 0.875, 0.125, 0.2311], ["As", 0.625, 0.875, 0.2311], ["As", 0.875, 0.625, 0.2311], ["In", 0.0, 0.25, 0.1849], ["In", 0.25, 0.0, 0.1849], ["In", 0.0, 0.75, 0.1849], ["In", 0.25, 0.5, 0.1849], ["In", 0.5, 0.25, 0.1849], ["In", 0.75, 0.0, 0.1849], ["In", 0.5, 0.75, 0.1849], ["In", 0.75, 0.5, 0.1849], ["As", 0.125, 0.125, 0.1387], ["As", 0.375, 0.375, 0.1387], ["As", 0.125, 0.625, 0.1387], ["As", 0.375, 0.875, 0.1387], ["As", 0.625, 0.125, 0.1387], ["As", 0.875, 0.375, 0.1387], ["As", 0.625, 0.625, 0.1387], ["As", 0.875, 0.875, 0.1387], ["In", 0.0019, 0.9982, 0.0919], ["In", 0.2535, 0.2494, 0.0925], ["In", 0.0048, 0.4985, 0.0897], ["In", 0.252, 0.7458, 0.0905], ["In", 0.4993, 0.9992, 0.092], ["In", 0.7557, 0.2448, 0.0957], ["In", 0.4911, 0.5107, 0.0919], ["In", 0.7447, 0.752, 0.0906], ["As", 0.1441, 0.3784, 0.0407], ["As", 0.3955, 0.1445, 0.0474], ["As", 0.1242, 0.8707, 0.0433], ["As", 0.3876, 0.6427, 0.0394], ["As", 0.6287, 0.376, 0.0539], ["As", 0.8861, 0.1368, 0.0476], ["As", 0.6146, 0.8723, 0.0422], ["As", 0.8725, 0.6248, 0.0413], ["In", 0.0146, 0.2572, 0.9959], ["In", 0.2649, 0.0153, 0.0102], ["In", 0.9638, 0.7814, 0.9964], ["In", 0.2733, 0.5108, 0.9933], ["In", 0.5535, 0.2569, 0.9945], ["In", 0.7461, 0.0122, 0.0084], ["In", 0.493, 0.7837, 0.9791], ["In", 0.7681, 0.463, 0.002], ["O", 0.8816, 0.8703, 0.4909], ["O", 0.8898, 0.4029, 0.7161], ["Y", 0.6968, 0.9817, 0.8715], ["Y", 0.7917, 0.2503, 0.9342], ["O", 0.3322, 0.0284, 0.8968], ["O", 0.2109, 0.0694, 0.672], ["O", 0.1515, 0.3952, 0.7854], ["O", 0.3701, 0.906, 0.6835], ["Y", 0.9484, 0.5656, 0.6966], ["O", 0.4695, 0.2129, 0.7992], ["O", 0.5035, 0.4717, 0.6503], ["O", 0.3894, 0.3023, 0.7243], ["O", 0.1958, 0.9258, 0.6003], ["O", 0.6594, 0.5489, 0.7152], ["Y", 0.0631, 0.0395, 0.6342], ["O", 0.134, 0.3826, 0.5434], ["Y", 0.0507, 0.7681, 0.7566], ["Y", 0.5871, 0.7966, 0.555], ["O", 0.4709, 0.0079, 0.7562], ["Y", 0.6044, 0.2689, 0.8385], ["O", 0.8663, 0.9144, 0.9784], ["O", 0.3918, 0.489, 0.9439], ["Y", 0.013, 0.3069, 0.7547], ["Y", 0.8455, 0.9973, 0.5466], ["Y", 0.2421, 0.2353, 0.6924], ["O", 0.8778, 0.7117, 0.7486], ["Y", 0.5321, 0.8546, 0.7775], ["O", 0.6386, 0.4357, 0.8039], ["Y", 0.6817, 0.5202, 0.6463], ["O", 0.11, 0.9295, 0.7406], ["O", 0.3174, 0.686, 0.5302], ["Y", 0.5322, 0.1761, 0.7365], ["O", 0.9436, 0.1417, 0.7691], ["O", 0.1006, 0.6251, 0.7194], ["Y", 0.8696, 0.1932, 0.8336], ["Y", 0.3536, 0.3339, 0.9064], ["O", 0.9893, 0.4667, 0.8791], ["Y", 0.4893, 0.0528, 0.9333], ["O", 0.1579, 0.6814, 0.7985], ["O", 0.2756, 0.4595, 0.8645], ["Y", 0.2821, 0.6097, 0.9018], ["O", 0.8846, 0.3661, 0.802], ["Y", 0.7546, 0.2691, 0.5771], ["O", 0.6518, 0.8243, 0.8363], ["O", 0.5897, 0.9044, 0.9192], ["O", 0.6894, 0.6314, 0.589], ["O", 0.047, 0.1831, 0.8464], ["O", 0.5424, 0.517, 0.5116], ["O", 0.3828, 0.749, 0.9293], ["Y", 0.3395, 0.0052, 0.6304], ["O", 0.3675, 0.3875, 0.4829], ["Y", 0.3303, 0.5125, 0.6308], ["O", 0.9031, 0.5685, 0.5231], ["O", 0.7641, 0.3129, 0.8722], ["O", 0.8325, 0.1711, 0.5246], ["Y", 0.2239, 0.5529, 0.7604], ["O", 0.1586, 0.5632, 0.9507], ["O", 0.514, 0.94, 0.6123], ["O", 0.3704, 0.4111, 0.5675], ["O", 0.7122, 0.879, 0.756], ["Y", 0.3783, 0.7327, 0.694], ["Y", 0.9811, 0.5254, 0.9394], ["O", 0.9918, 0.4886, 0.641], ["O", 0.1127, 0.1465, 0.5859], ["Y", 0.3948, 0.0646, 0.8337], ["Y", 0.5389, 0.0781, 0.5665], ["Y", 0.5839, 0.5096, 0.9274], ["O", 0.8175, 0.6477, 0.6621], ["O", 0.9339, 0.3457, 0.4842], ["Y", 0.2676, 0.5078, 0.5267], ["Y", 0.7854, 0.0331, 0.6457], ["O", 0.442, 0.8856, 0.8356], ["O", 0.0822, 0.3029, 0.6941], ["O", 0.8141, 0.1059, 0.8944], ["Y", 0.7338, 0.385, 0.751], ["O", 0.3138, 0.3163, 0.638], ["Y", 0.814, 0.815, 0.8083], ["Y", 0.2577, 0.2648, 0.5756], ["O", 0.1929, 0.5602, 0.5874], ["O", 0.3349, 0.5548, 0.7016], ["O", 0.1755, 0.2978, 0.917], ["Y", 0.2842, 0.7956, 0.8208], ["Y", 0.5543, 0.9444, 0.6785], ["Y", 0.5124, 0.3454, 0.5292], ["O", 0.9641, 0.1739, 0.9458], ["Y", 0.9345, 0.3207, 0.6531], ["O", 0.6091, 0.6814, 0.9491], ["O", 0.8604, 0.6704, 0.8509], ["O", 0.2867, 0.2193, 0.8511], ["O", 0.3895, 0.9334, 0.9741], ["Y", 0.1221, 0.3665, 0.8569], ["Y", 0.7259, 0.7361, 0.7111], ["Y", 0.7707, 0.7123, 0.9102], ["O", 0.9339, 0.3245, 0.5832], ["Y", 0.8231, 0.4846, 0.8519], ["O", 0.3543, 0.1076, 0.5742], ["O", 0.5121, 0.3899, 0.8768], ["Y", 0.3135, 0.2969, 0.7884], ["Y", 0.0142, 0.2392, 0.5311], ["Y", 0.0786, 0.0314, 0.7964], ["Y", 0.2117, 0.7409, 0.5831], ["Y", 0.8345, 0.7679, 0.6117], ["O", 0.2211, 0.16, 0.7565], ["Y", 0.4913, 0.5186, 0.8317], ["O", 0.1916, 0.7601, 0.8827], ["O", 0.9236, 0.1347, 0.6593], ["O", 0.5627, 0.2575, 0.5867], ["O", 0.1702, 0.0318, 0.959], ["O", 0.732, 0.863, 0.6606], ["Y", 0.9351, 0.0022, 0.926], ["Y", 0.4847, 0.4642, 0.7217], ["Y", 0.5191, 0.7679, 0.8804], ["O", 0.6625, 0.1299, 0.97], ["Y", 0.9915, 0.7332, 0.5175], ["O", 0.6653, 0.7134, 0.5036], ["Y", 0.2528, 0.8911, 0.9258], ["O", 0.7987, 0.0168, 0.8171], ["Y", 0.0151, 0.7866, 0.8714], ["O", 0.3943, 0.6644, 0.8482], ["O", 0.3367, 0.6962, 0.6294], ["O", 0.2041, 0.1834, 0.5107], ["Y", 0.7818, 0.0595, 0.7545], ["O", 0.001, 0.7096, 0.5814], ["O", 0.3487, 0.7903, 0.7581], ["O", 0.9542, 0.7107, 0.9369], ["O", 0.5461, 0.7775, 0.711], ["O", 0.9927, 0.8655, 0.811], ["O", 0.0789, 0.9541, 0.8915], ["O", 0.9175, 0.9459, 0.6077], ["O", 0.7214, 0.0891, 0.589], ["O", 0.7523, 0.3639, 0.6347], ["O", 0.7938, 0.5361, 0.9223], ["O", 0.2461, 0.9754, 0.8082], ["O", 0.148, 0.8367, 0.5219], ["Y", 0.5004, 0.2868, 0.6471], ["O", 0.6754, 0.0726, 0.6997], ["O", 0.0152, 0.044, 0.5181], ["O", 0.5316, 0.9397, 0.5211], ["Y", 0.0197, 0.5016, 0.5778], ["O", 0.4591, 0.1215, 0.6715], ["O", 0.9013, 0.3804, 0.9739], ["Y", 0.183, 0.0168, 0.5409], ["O", 0.6143, 0.6067, 0.8721], ["O", 0.5566, 0.1066, 0.8704], ["Y", 0.1662, 0.1295, 0.8988], ["O", 0.3882, 0.475, 0.7797], ["O", 0.6625, 0.3716, 0.9603], ["O", 0.4439, 0.2237, 0.949], ["O", 0.7003, 0.2083, 0.7791], ["Y", 0.2812, 0.9826, 0.7356], ["O", 0.1163, 0.6092, 0.4936], ["O", 0.6026, 0.3243, 0.7085], ["O", 0.7447, 0.8555, 0.5649], ["O", 0.5485, 0.1712, 0.5058], ["O", 0.7021, 0.37, 0.5263], ["Y", 0.7149, 0.5563, 0.5292], ["O", 0.8473, 0.8722, 0.8876]]}, "structure_after_r2scan": {"lattice_angstrom": [[12.219, 0.0, 0.0], [0.0, 12.219, 0.0], [0.0, 0.0, 33.043]], "sites_fractional": [["In", 0.98, 0.981, 0.459], ["In", 0.2573, 0.257, 0.46], ["In", 0.9838, 0.4921, 0.4686], ["In", 0.2292, 0.731, 0.4783], ["In", 0.5199, 0.0294, 0.4687], ["In", 0.7719, 0.2682, 0.4772], ["In", 0.4809, 0.4943, 0.4539], ["In", 0.7496, 0.7752, 0.4586], ["As", 0.1217, 0.3808, 0.4176], ["As", 0.3752, 0.1186, 0.4178], ["As", 0.1301, 0.8661, 0.4205], ["As", 0.3619, 0.6393, 0.4183], ["As", 0.6315, 0.367, 0.4199], ["As", 0.8667, 0.1296, 0.4191], ["As", 0.6207, 0.8954, 0.4157], ["As", 0.8706, 0.6269, 0.4186], ["In", 1.0, 0.2495, 0.3721], ["In", 0.2473, 0.9963, 0.3708], ["In", 0.0002, 0.7483, 0.3711], ["In", 0.2489, 0.5004, 0.3707], ["In", 0.5013, 0.2481, 0.3714], ["In", 0.7548, 0.0062, 0.3688], ["In", 0.5002, 0.7537, 0.3713], ["In", 0.7476, 0.4977, 0.3712], ["As", 0.125, 0.125, 0.3236], ["As", 0.375, 0.375, 0.3236], ["As", 0.125, 0.625, 0.3236], ["As", 0.375, 0.875, 0.3236], ["As", 0.625, 0.125, 0.3236], ["As", 0.875, 0.375, 0.3236], ["As", 0.625, 0.625, 0.3236], ["As", 0.875, 0.875, 0.3236], ["In", 0.0, 0.0, 0.2773], ["In", 0.25, 0.25, 0.2773], ["In", 0.0, 0.5, 0.2773], ["In", 0.25, 0.75, 0.2773], ["In", 0.5, 0.0, 0.2773], ["In", 0.75, 0.25, 0.2773], ["In", 0.5, 0.5, 0.2773], ["In", 0.75, 0.75, 0.2773], ["As", 0.125, 0.375, 0.2311], ["As", 0.375, 0.125, 0.2311], ["As", 0.125, 0.875, 0.2311], ["As", 0.375, 0.625, 0.2311], ["As", 0.625, 0.375, 0.2311], ["As", 0.875, 0.125, 0.2311], ["As", 0.625, 0.875, 0.2311], ["As", 0.875, 0.625, 0.2311], ["In", 0.0, 0.25, 0.1849], ["In", 0.25, 0.0, 0.1849], ["In", 0.0, 0.75, 0.1849], ["In", 0.25, 0.5, 0.1849], ["In", 0.5, 0.25, 0.1849], ["In", 0.75, 0.0, 0.1849], ["In", 0.5, 0.75, 0.1849], ["In", 0.75, 0.5, 0.1849], ["As", 0.125, 0.125, 0.1387], ["As", 0.375, 0.375, 0.1387], ["As", 0.125, 0.625, 0.1387], ["As", 0.375, 0.875, 0.1387], ["As", 0.625, 0.125, 0.1387], ["As", 0.875, 0.375, 0.1387], ["As", 0.625, 0.625, 0.1387], ["As", 0.875, 0.875, 0.1387], ["In", 0.0016, 0.9972, 0.0911], ["In", 0.2528, 0.2496, 0.0922], ["In", 0.0053, 0.4965, 0.0891], ["In", 0.2514, 0.7454, 0.0896], ["In", 0.4995, 0.9985, 0.092], ["In", 0.7526, 0.2489, 0.0938], ["In", 0.4917, 0.5096, 0.091], ["In", 0.7462, 0.7494, 0.09], ["As", 0.1392, 0.3718, 0.0393], ["As", 0.3956, 0.1436, 0.0476], ["As", 0.1204, 0.867, 0.0423], ["As", 0.387, 0.6419, 0.0387], ["As", 0.627, 0.3789, 0.05], ["As", 0.8831, 0.1343, 0.0467], ["As", 0.6093, 0.8652, 0.0426], ["As", 0.8696, 0.6172, 0.0416], ["In", 0.0126, 0.2475, 0.9926], ["In", 0.2623, 0.0133, 0.0116], ["In", 0.9573, 0.7722, 0.996], ["In", 0.2671, 0.5088, 0.9939], ["In", 0.5476, 0.2503, 0.9932], ["In", 0.7402, 0.0073, 0.0098], ["In", 0.4892, 0.7856, 0.9763], ["In", 0.7636, 0.4633, 0.9951], ["O", 0.8767, 0.8633, 0.491], ["O", 0.8828, 0.3876, 0.7158], ["Y", 0.684, 0.9696, 0.872], ["Y", 0.7841, 0.2392, 0.9335], ["O", 0.3212, 0.0171, 0.8966], ["O", 0.2062, 0.0555, 0.6724], ["O", 0.1423, 0.382, 0.7857], ["O", 0.3639, 0.8909, 0.6828], ["Y", 0.9421, 0.5515, 0.6971], ["O", 0.4594, 0.197, 0.799], ["O", 0.4946, 0.4596, 0.6507], ["O", 0.38, 0.2862, 0.7249], ["O", 0.1884, 0.9152, 0.6005], ["O", 0.6506, 0.5331, 0.7162], ["Y", 0.0572, 0.028, 0.6345], ["O", 0.1277, 0.3723, 0.5433], ["Y", 0.0434, 0.7541, 0.7581], ["Y", 0.583, 0.79, 0.5559], ["O", 0.4661, 0.9918, 0.7532], ["Y", 0.5936, 0.2555, 0.8385], ["O", 0.8572, 0.9048, 0.9795], ["O", 0.3819, 0.4816, 0.9431], ["Y", 0.0072, 0.2902, 0.7543], ["Y", 0.8403, 0.9879, 0.5474], ["Y", 0.2338, 0.2216, 0.6925], ["O", 0.8712, 0.6993, 0.7497], ["Y", 0.5242, 0.8414, 0.7774], ["O", 0.6416, 0.424, 0.8046], ["Y", 0.673, 0.5099, 0.647], ["O", 0.104, 0.9135, 0.7398], ["O", 0.3085, 0.6753, 0.531], ["Y", 0.5245, 0.1615, 0.7361], ["O", 0.9323, 0.1266, 0.7686], ["O", 0.0927, 0.6111, 0.721], ["Y", 0.8591, 0.1779, 0.8331], ["Y", 0.338, 0.3261, 0.9059], ["O", 0.9714, 0.4528, 0.8797], ["Y", 0.4776, 0.0475, 0.9334], ["O", 0.1534, 0.6689, 0.7991], ["O", 0.2532, 0.451, 0.8661], ["Y", 0.2724, 0.6016, 0.9017], ["O", 0.879, 0.3518, 0.8012], ["Y", 0.7483, 0.2588, 0.5774], ["O", 0.6444, 0.8087, 0.8383], ["O", 0.5759, 0.8956, 0.9208], ["O", 0.6837, 0.6229, 0.59], ["O", 0.0364, 0.1676, 0.8458], ["O", 0.5361, 0.5088, 0.5125], ["O", 0.3713, 0.7445, 0.9292], ["Y", 0.3339, 0.9919, 0.6302], ["O", 0.3628, 0.3806, 0.4831], ["Y", 0.3207, 0.4997, 0.6311], ["O", 0.8961, 0.5598, 0.5235], ["O", 0.755, 0.3019, 0.8714], ["O", 0.8266, 0.162, 0.5247], ["Y", 0.2168, 0.5392, 0.7614], ["O", 0.1508, 0.5594, 0.9514], ["O", 0.5094, 0.9251, 0.6111], ["O", 0.3631, 0.3995, 0.5679], ["O", 0.7039, 0.8646, 0.7572], ["Y", 0.372, 0.7183, 0.6943], ["Y", 0.9758, 0.5166, 0.9393], ["O", 0.9864, 0.4768, 0.6413], ["O", 0.1067, 0.1364, 0.5863], ["Y", 0.384, 0.0525, 0.8349], ["Y", 0.533, 0.0684, 0.5669], ["Y", 0.5685, 0.4978, 0.9274], ["O", 0.8101, 0.6341, 0.6634], ["O", 0.9284, 0.3379, 0.4841], ["Y", 0.2605, 0.4978, 0.5272], ["Y", 0.7791, 0.0206, 0.6459], ["O", 0.4358, 0.8749, 0.8356], ["O", 0.0753, 0.2904, 0.6935], ["O", 0.8009, 0.0942, 0.8939], ["Y", 0.7262, 0.3687, 0.7494], ["O", 0.3053, 0.3037, 0.6383], ["Y", 0.8071, 0.8037, 0.8101], ["Y", 0.2508, 0.253, 0.5755], ["O", 0.1853, 0.5486, 0.5874], ["O", 0.3257, 0.541, 0.7024], ["O", 0.1599, 0.2888, 0.9178], ["Y", 0.2781, 0.7846, 0.8214], ["Y", 0.5477, 0.9302, 0.6787], ["Y", 0.5065, 0.3364, 0.5294], ["O", 0.9583, 0.1611, 0.9434], ["Y", 0.9276, 0.3089, 0.6526], ["O", 0.5927, 0.6745, 0.945], ["O", 0.8517, 0.6557, 0.8518], ["O", 0.2762, 0.2105, 0.8519], ["O", 0.382, 0.9297, 0.9747], ["Y", 0.1057, 0.3552, 0.8566], ["Y", 0.7196, 0.7223, 0.7124], ["Y", 0.7617, 0.6995, 0.9096], ["O", 0.9275, 0.3142, 0.5831], ["Y", 0.8095, 0.4683, 0.8474], ["O", 0.3475, 0.0948, 0.5737], ["O", 0.4972, 0.3801, 0.8743], ["Y", 0.3038, 0.2837, 0.7889], ["Y", 0.0086, 0.2298, 0.5309], ["Y", 0.0734, 0.0223, 0.7942], ["Y", 0.2029, 0.7296, 0.5839], ["Y", 0.8277, 0.7559, 0.6129], ["O", 0.2032, 0.1482, 0.7572], ["Y", 0.4933, 0.5092, 0.8299], ["O", 0.1852, 0.7526, 0.8819], ["O", 0.9161, 0.124, 0.6584], ["O", 0.5559, 0.2471, 0.5866], ["O", 0.17, 0.0341, 0.9603], ["O", 0.7271, 0.8499, 0.6619], ["Y", 0.9203, 0.99, 0.9263], ["Y", 0.4748, 0.4486, 0.7212], ["Y", 0.5114, 0.7548, 0.8812], ["O", 0.6552, 0.1206, 0.9698], ["Y", 0.9838, 0.7252, 0.5188], ["O", 0.6621, 0.7049, 0.5043], ["Y", 0.2422, 0.8827, 0.9277], ["O", 0.7848, 0.0042, 0.8177], ["Y", 0.0084, 0.777, 0.8728], ["O", 0.391, 0.6505, 0.8487], ["O", 0.3262, 0.6826, 0.6305], ["O", 0.1981, 0.1741, 0.5105], ["Y", 0.7719, 0.0438, 0.7548], ["O", 0.9943, 0.6979, 0.5824], ["O", 0.3427, 0.7788, 0.7581], ["O", 0.9496, 0.7034, 0.9359], ["O", 0.5398, 0.7633, 0.7113], ["O", 0.9864, 0.8554, 0.8118], ["O", 0.0698, 0.9401, 0.8964], ["O", 0.9121, 0.9344, 0.6086], ["O", 0.7156, 0.0789, 0.5895], ["O", 0.7465, 0.3563, 0.6342], ["O", 0.7839, 0.5348, 0.9349], ["O", 0.2399, 0.9626, 0.8071], ["O", 0.1402, 0.8268, 0.5227], ["Y", 0.4915, 0.2745, 0.6466], ["O", 0.6683, 0.0586, 0.6999], ["O", 0.0098, 0.0347, 0.5188], ["O", 0.5301, 0.9323, 0.5211], ["Y", 0.0124, 0.4914, 0.5779], ["O", 0.4542, 0.1075, 0.6698], ["O", 0.8971, 0.3681, 0.972], ["Y", 0.1774, 0.0069, 0.5412], ["O", 0.6173, 0.5881, 0.8723], ["O", 0.5464, 0.0965, 0.8707], ["Y", 0.1534, 0.1195, 0.9001], ["O", 0.3829, 0.4597, 0.7804], ["O", 0.652, 0.3582, 0.9563], ["O", 0.4339, 0.2183, 0.9481], ["O", 0.6901, 0.195, 0.7788], ["Y", 0.275, 0.9662, 0.7349], ["O", 0.1087, 0.6018, 0.4942], ["O", 0.5933, 0.3097, 0.7076], ["O", 0.7419, 0.8459, 0.5658], ["O", 0.5465, 0.1634, 0.5063], ["O", 0.696, 0.362, 0.5271], ["Y", 0.7082, 0.5479, 0.5302], ["O", 0.8358, 0.861, 0.8871]]}, "definitions": "The barrier for holes is the channel's valence edge less the insulator's, and that for electrons is the insulator's conduction edge less the channel's. By our own rule, the glass's valence edge passes over one filled level for every 20 anions, which in oxides usually puts it 0.2 to 0.7 eV under the highest, and with nitrogen can put it further. Its conduction edge passes over up to as many empty levels that are spread over fewer than ten atoms.", "run_times": ["r²SCAN and HSE06 on the channel's crystal in our DFT code (8 atoms): 52 s on 16 vCPUs (AMD EPYC).", "melt, quench and vibrations of the glass with PET-MAD, 6 runs (100 atoms): 794 to 1,457 s each on 4 vCPUs (AMD EPYC, Intel Xeon).", "r²SCAN relaxation of the glass in our DFT code, 6 runs (100 atoms): 71 to 793 s each on 16 vCPUs (AMD EPYC, Intel Xeon).", "levels of the glass in our DFT code, once with HSE06 and twice with dielectric-dependent PBE0, 6 runs (100 atoms): 268 to 374 s each on 16 vCPUs (AMD EPYC, Intel Xeon).", "melt and quench of the insulator on the channel with PET-MAD, 10 runs (245 atoms): 550 to 1,357 s each on 16 vCPUs (AMD EPYC, Intel Xeon).", "r²SCAN relaxation of the stack in our DFT code, 10 runs (245 atoms): 278 to 586 s each on 16 vCPUs (AMD EPYC, Intel Xeon)."]}